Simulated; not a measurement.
{"formula": "CsKMnI4", "space_group": "P2_1/m", "property": "magnetic ground state among collinear orders", "method": {"name": "r²SCAN+U+rVV10 (U = 1.7 eV on Mn)", "program": "dft", "known_error": "On oxides and halides with a U in our tests, it told rightly whether a magnet has a net moment or is an antiferromagnet in 158 of 184, missed measured ordered moments by 0.3 μB on average, and gave an order to 10 of 11 that really have none. Its competing phases and elements may have used any of our builds. Put on one zero, their energies agreed within 0.13 meV per atom in nine of ten, but about one magnetic run in fifty ended in another state."}, "notes": ["The moments are spins alone, and a site's is that within a sphere whose radius is about 0.4 of its atom's shortest bond.", "The values with spin–orbit coupling rest on a further run, with no atom moved and the spins started along c. All the others leave it out.", "In our tests on five chlorides and bromides, the gap in r²SCAN with a U was up to 1.5 eV too narrow.", "With spin–orbit coupling a gap in r²SCAN+U+rVV10 is usually too narrow, so it needn't be nearer the real one than the gap without."], "caution": "Some of these results are doubtful; see the notes after them.", "structure": {"cell": {"a": 7.731, "b": 8.147, "c": 10.423, "beta": 109.5}, "sites": [["Cs", "2e", 0.2424, 0.25, 0.4327], ["K", "2e", 0.2784, 0.25, 0.9488], ["Mn", "2e", 0.7095, 0.25, 0.809], ["I", "2e", 0.8989, 0.25, 0.6325], ["I", "2e", 0.9136, 0.25, 0.075], ["I", "4f", 0.4756, 0.5087, 0.7577]], "relaxed_in": "r²SCAN+U+rVV10 (U = 1.7 eV on Mn)", "starting_structure": "a calculated one from the Alexandria database"}, "values": {"magnetic_order": "antiferromagnetic", "kind_of_order_is_decided_in_this_method": true, "net_moment_μB_per_formula_unit": 0.0, "site_moments_μB": {"Mn": [4.49, -4.49]}, "with_spin_orbit": {"sizes_of_spin_moments_μB": {"Mn": 4.49}}, "without_it_on_the_same_k_points": {"sizes_of_spin_moments_μB": {"Mn": 4.49}}, "list_of_orders": [{"order": "the ground state's order (spins opposed in half of the Mn–Mn pairs at 6.38 Å, half at 7.18 Å and half at 7.39 Å)", "energy_meV_per_magnetic_atom": -1.0}, {"order": "spins opposed in all of the Mn–Mn pairs at 6.38 Å, all at 7.18 Å and all at 7.39 Å", "energy_meV_per_magnetic_atom": -0.7}, {"order": "spins opposed in none of the Mn–Mn pairs at 6.38 Å, all at 7.18 Å and all at 7.39 Å", "energy_meV_per_magnetic_atom": -0.7}, {"order": "spins opposed in all of the Mn–Mn pairs at 6.38 Å, none at 7.18 Å and all at 7.39 Å", "energy_meV_per_magnetic_atom": -0.6}, {"order": "parallel spins", "energy_meV_per_magnetic_atom": 0}]}, "ground_state": {"method": "r²SCAN+U+rVV10", "program": "dft", "energy_above_hull_meV_per_atom": 20}, "notes_on_the_results": {"notes": ["By their coarse meshes of k-points, the list's energies can be several meV off.", "Spins are opposed in half of the Mn–Mn pairs at 6.38 Å and in half at 7.18 Å. The spins form alternating (110) layers, 5.4 Å apart. With its spins parallel, the net moment is 5.00 μB per formula unit, which counts the spin outside the spheres too.", "This is the lowest state found from nine collinear starts. The list's distances and energies, per Mn, are from rougher runs with fewer k-points, on the structure relaxed from parallel spins. With the full k-points, and relaxed only where that promised a gain, this state lies 1.0 meV per Mn below parallel spins. Relaxing this order promised next to no gain, so its structure is the one to which the parallel start relaxed. The list leaves out further states, from −0.4 up.", "The ground state's band edges weren't searched for again with spin–orbit coupling, so its gap with that may be too wide."]}}